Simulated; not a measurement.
{"formula": "BaAc2ZnO5", "space_group": "I4/mcm", "property": "relaxed structure and formation energy", "method": {"name": "r²SCAN", "program": "dft", "known_error": "On oxides and halides in our tests, it missed measured formation enthalpies by 0.07 eV per atom and volumes by 1% on average."}, "notes": ["A learned potential took the relaxation's first steps, and DFT finished it. No distortion of lower symmetry was looked for, except any that an order of spins or orbitals brings, so the crystal may be unstable against one.", "The values with spin–orbit coupling rest on a further run, with no atom moved. All the others leave it out.", "The hull is built from a list of measured and predicted phases of these elements, in the same method. Most of those were relaxed by a learned potential and then loosely by DFT, which in a few left the potential's cell as it was.", "A label such as O1 counts that element's sites, in the structure's order.", "The formation energy is relative to bcc Ba, hcp Zn, fcc Ac and O₂ molecules.", "Our list of phases has no other structure of this formula, so none was compared.", "Actinium has no stable isotope, so this crystal is radioactive.", "The gap in r²SCAN is typically 20 to 30% too narrow, by our tests."], "structure": {"cell": {"a": 7.132, "c": 11.664}, "sites": [["Ba", "4a", 0, 0, 0.25], ["Zn", "4b", 0, 0.5, 0.25], ["Ac", "8h", 0.1738, 0.6738, 0], ["O", "4c", 0, 0, 0], ["O", "16l", 0.1437, 0.6437, 0.3635]], "relaxed_in": "r²SCAN", "before_relaxation": {"source": "a calculated one from the Alexandria database", "space_group": "I4/mcm", "cell": {"a": 7.168, "c": 11.815}, "sites": [["Ba", "4a", 0, 0, 0.25], ["Zn", "4b", 0, 0.5, 0.25], ["Ac", "8h", 0.1747, 0.6747, 0], ["O", "4c", 0, 0, 0], ["O", "16l", 0.1442, 0.6442, 0.3647]]}}, "values": {"formation_energy_eV_per_atom": -3.009, "energy_above_hull_meV_per_atom": 0, "cohesive_energy_eV_per_atom": 5.76, "band_gap_eV": 3.96, "gap_is_direct": false, "least_direct_gap_eV": 4.11, "density_g_per_cm3": 8.25, "volume_Å3_per_atom": 16.48, "magnetic_order": "none", "formation_energy_with_spin_orbit_eV_per_atom": -3.007, "band_gap_with_spin_orbit_eV": 3.86, "least_direct_gap_with_spin_orbit_eV": 4.0, "dimensions_of_bonding": 3, "is_polar": false, "nearest_neighbours_Å": {"Zn–O": 1.96, "Ac–O": 2.43, "Ba–O": 2.92}, "neighbours": {"Ba": "10 O (2 at 2.92 and 8 at 3.04 Å)", "Zn": "4 O at 1.96 Å [ZnO₄ tetrahedron, angles 95 to 117°]", "Ac": "8 O (2 at 2.43, 2 at 2.64 and 4 at 2.78 Å)", "O1": "4 Ac at 2.64 Å and 2 Ba at 2.92 Å", "O2": "1 Zn at 1.96 Å, 3 Ac (1 at 2.43 and 2 at 2.78 Å) and 2 Ba at 3.04 Å"}, "shortest_distances_of_other_pairs_Å": {"Zn–Ac": 3.4, "Ac–Ac": 3.51, "Ba–Zn": 3.57, "Ba–Ac": 3.93}, "lowest_mixture_of_other_formulas": [{"formula": "Ac2O3", "space_group": "P-3m1", "share_of_atoms": 0.556, "formation_energy_eV_per_atom": -3.6, "structure_is_from": "the Materials Project"}, {"formula": "BaZnO2", "space_group": "P3_121", "share_of_atoms": 0.444, "formation_energy_eV_per_atom": -2.263, "structure_is_from": "the Materials Project"}], "energy_above_that_mixture_meV_per_atom": -4}, "notes_on_the_results": {"notes": ["Through its 10 O, Ba shares faces with 8 Ac, edges with 4 Ba and 4 Zn, and corners with 2 Ba and 8 Ac. Through its 4 O, Zn shares edges with 4 Ba and 4 Ac, and corners with 4 Ac. Through its 8 O, Ac shares faces with 4 Ba and 5 Ac, edges with 2 Zn, and corners with 4 Ba, 2 Zn and 2 Ac.", "No moments survive from a start with parallel spins.", "The band gap is indirect, from Γ to the zone-boundary point k = (0, 0, 1). The least direct gap lies at Γ. Here k is in the reciprocal axes of the conventional cell."]}, "run_times": {"relaxation_and_ground_state": ["The learned potential PET-MAD, first guess at the structure, which DFT may not use (18 atoms): 14 s on 4 vCPUs (AMD EPYC).", "r²SCAN single point, 3 runs (18 atoms): from 16 s (3×3×3 k-mesh) to 79 s (32 k-points, spin-polarised) on 4 vCPUs (Intel Xeon), summing to 2.2 min.", "r²SCAN relaxation (18 atoms, 32 k-points, 6 steps): 74 s on 4 vCPUs (Intel Xeon).", "r²SCAN single point with band energies (18 atoms, 32 k-points, bands at 42 k-points): 15 s on 16 vCPUs (Intel Xeon).", "r²SCAN single point with band energies (18 atoms, 32 k-points, bands at 6 k-points): 21 s on 4 vCPUs (Intel Xeon).", "r²SCAN+SOC single point with band energies (18 atoms, 3×3×3 k-mesh, bands at 7 k-points): 30 s on 16 vCPUs (AMD EPYC).", "Together these used 28 vCPU-minutes."]}}